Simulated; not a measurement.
{"formula": "HfSiO4", "space_group": "I4_1/a", "property": "Seebeck coefficient against doping and temperature", "of": {"carriers": "electrons"}, "method": {"name": "Boltzmann equation at a constant relaxation time, on r²SCAN's bands with spin–orbit coupling", "program": "The DFT code and BoltzTraP2 26.3.1", "known_error": "In our only tests with gaps over 1 eV in r²SCAN, on three oxides and TiCoSb, whose gaps reach 2.2 eV, it fell short of all 14 measured coefficients, typically by a third."}, "notes": ["BoltzTraP2 interpolated the bands from 191 k-points that symmetry leaves distinct, and misses further points near the edges by about 1 meV.", "Each mass is that of one parabolic band with as many electrons and the same conductivity or Seebeck coefficient.", "The values without an axis are for grains of all orientations side by side.", "While one sign of carrier conducts, the coefficient depends on how the relaxation time changes with energy, and not on its length. The second set of values has scattering in proportion to the density of states, which in doped crystals missed measurements by more, nearly always falling short, and sometimes had the wrong sign.", "Doping only moves the Fermi level in the static crystal's bands, which is crude at 10²¹ per cm³. Phonon drag and polarons are left out, and whether the crystal can be so doped or so heated isn't calculated.", "The remaining notes are on the crystal's structure and ground state.", "The gap in r²SCAN is typically 20 to 30% too narrow, by our tests."], "caution": "Some of these results are doubtful; see the notes after them.", "values": {"net_doping_per_cm3": [1e+18, 1e+19, 1e+20, 1e+21], "seebeck_coefficient_microvolt_per_K": {"300 K": [-792, -594, -395, -195], "600 K": [-843, -644, -446, -247], "900 K": [-875, -676, -478, -280]}, "seebeck_coefficient_with_scattering_by_density_of_states_microvolt_per_K": {"300 K": [-781, -583, -384, -186], "600 K": [-843, -645, -447, -250], "900 K": [-894, -696, -498, -301]}, "seebeck_coefficient_by_axis_microvolt_per_K": {"a": {"300 K": [-788, -590, -391, -191], "600 K": [-834, -636, -437, -238], "900 K": [-865, -667, -468, -270]}, "c": {"300 K": [-824, -626, -427, -231], "600 K": [-889, -690, -492, -294], "900 K": [-914, -716, -517, -318]}}, "conductivity_over_relaxation_time_1e18_per_ohm_m_s": {"300 K": [0.0052, 0.052, 0.52, 4.9], "600 K": [0.0035, 0.035, 0.35, 3.3], "900 K": [0.0027, 0.027, 0.27, 2.6]}, "conductivity_over_relaxation_time_by_axis_1e18_per_ohm_m_s": {"a": {"300 K": [0.0069, 0.069, 0.69, 6.4], "600 K": [0.0045, 0.045, 0.44, 4.2], "900 K": [0.0033, 0.033, 0.33, 3.1]}, "c": {"300 K": [0.0018, 0.018, 0.18, 1.7], "600 K": [0.0017, 0.017, 0.17, 1.7], "900 K": [0.0016, 0.016, 0.16, 1.6]}}, "fermi_level_above_the_conduction_band_bottom_eV": {"300 K": [-0.19, -0.13, -0.07, -0.01], "600 K": [-0.43, -0.31, -0.19, -0.06], "900 K": [-0.67, -0.5, -0.32, -0.13]}, "conductivity_mass_in_electron_masses": {"300 K": [5.4, 5.4, 5.4, 5.8], "600 K": [8.0, 8.0, 8.0, 8.4], "900 K": [10, 10, 10, 11]}, "seebeck_mass_in_electron_masses": {"300 K": [10, 10, 10, 9.2], "600 K": [7.5, 7.5, 7.4, 7.1], "900 K": [6.4, 6.4, 6.4, 6.2]}, "highest_power_factor_over_relaxation_time_1e10_W_per_m_K2_s": {"300 K": 19, "600 K": 20, "900 K": 21}, "doping_at_that_power_factor_per_cm3": {"300 K": 1e+21, "600 K": 1e+21, "900 K": 1e+21}, "seebeck_coefficient_at_that_power_factor_microvolt_per_K": {"300 K": -195, "600 K": -247, "900 K": -280}, "gap_of_these_bands_eV": 5.45}, "structure": {"origin_choice": 2, "cell": {"a": 4.72, "c": 10.461}, "sites": [["Hf", "4a", 0, 0.25, 0.125], ["Si", "4b", 0, 0.25, 0.625], ["O", "16f", 0.1577, 0.0103, 0.2975]], "relaxed_in": "r²SCAN", "starting_structure": "a calculated one from the Alexandria database"}, "ground_state": {"method": "r²SCAN", "program": "dft", "energy_above_hull_meV_per_atom": 71, "magnetic_order": "none"}, "notes_on_the_results": {"notes": ["The electrons are so heavy that they may hop rather than move in bands, which the calculation assumes.", "The bands have a gap of 5.45 eV, against a gap of 5.47 eV without spin–orbit coupling.", "Within 0.3 eV of their bottom, the conduction bands have minima at a point near k = (0.32, 0.44, 0.69) (4 valleys). Here k is in the reciprocal axes of the conventional cell. Valleys with a barrier of under 15 meV between them count as one.", "The highest power factor is sought among the dopings of 10¹⁷ to 10²¹ per cm³ that give the coefficient the carriers' own sign, and leave the Fermi level within 0.5 eV of the gap. At 300, 600 and 900 K it is still rising at one of those limits.", "The remaining notes are on the crystal's structure and ground state.", "The crystal lies 71 meV per atom above another structure of this formula, a measured one (COD 9000852) in space group I4_1/amd."]}, "run_times": {"this_property": ["r²SCAN+SOC single point with band energies, 2 runs (12 atoms, 75 k-points): 6 s (bands at 67 k-points) and 21 s (bands at 164 k-points) on 16 vCPUs.", "BoltzTraP2, band interpolation and Boltzmann transport (12 atoms, 10 bands, 191 irreducible k-points): 7 s on 4 vCPUs (AMD EPYC).", "BoltzTraP2, band interpolation and search for valleys (12 atoms, 10 bands, 191 irreducible k-points): 3 s on 4 vCPUs (AMD EPYC).", "Together these used 7.9 vCPU-minutes."]}}